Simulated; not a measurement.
{"formula": "Sr2AuSn3", "space_group": "Fmmm", "property": "Mössbauer parameters", "of": {"nucleus": "119Sn"}, "method": {"name": "r²SCAN", "program": "dft", "known_error": "In our tests its isomer shifts missed 27 measured ones by 0.12 mm/s on average, and its splittings were typically a quarter off, and too large for tin(II)."}, "notes": ["The parameters are for atoms at rest. Velocities are for the γ ray of 23.87 keV. The splitting has the sign of eQVzz, for the excited level's tabulated quadrupole moment Q of −132 mb (Stone, IAEA, INDC(NDS)-0833, 2021). A site's number counts its element's sites in the structure's order.", "The isomer shift is against CaSnO₃ or SnO₂, from the density at the nucleus by a straight line that is fitted to the measured shifts of 27 sites. How well it ranks similar crystals hasn't been tested.", "Spin–orbit coupling is left out, which can move the gradients at and beside Au and Sn. In our tests it moved some heavy elements' by next to nothing, and Bi's in Bi₂Se₃ by over half.", "Where the asymmetry is near 1, the signs and Vzz's axis say little."], "values": {"sites": {"Sn1": {"isomer_shift_mm_per_s": 1.87, "quadrupole_splitting_mm_per_s": 1.2, "Vzz_1e21_V_per_m2": -12.8, "asymmetry": 0.91, "Vzz_axis": "along a"}, "Sn2": {"isomer_shift_mm_per_s": 1.88, "quadrupole_splitting_mm_per_s": -0.96, "Vzz_1e21_V_per_m2": 10.5, "asymmetry": 0.76, "Vzz_axis": "at 88° to its shortest bond (to Au)"}}, "mean_isomer_shift_mm_per_s": 1.88}, "structure": {"cell": {"a": 9.539, "b": 9.454, "c": 16.36}, "sites": [["Sr", "8f", 0.25, 0.25, 0.25], ["Sr", "8g", 0.2483, 0, 0], ["Au", "8i", 0, 0, 0.3335], ["Sn", "8i", 0, 0, 0.1712], ["Sn", "16m", 0, 0.2429, 0.4146]], "relaxed_in": "r²SCAN", "starting_structure": "a calculated one from the Alexandria database"}, "ground_state": {"method": "r²SCAN", "program": "dft", "energy_above_hull_meV_per_atom": 31, "magnetic_order": "none"}, "notes_on_the_results": {"notes": ["By Löwdin's projections, Sn1's valence shell holds 1.34 s and 3.03 p electrons, of which the p orbital along the axis of Vzz holds 1.20 electrons, and the two across it 0.91 each on average; Sn2's valence shell holds 1.33 s and 2.99 p electrons, of which the p orbital along the axis of Vzz holds 0.83 electrons, and the two across it 1.08 each on average. These counts move charge from anions to cations, so they compare only between sites with like neighbours, and to about 0.03 electron. In our tests such counts followed large changes of a gradient, but not always those of about 10%. In a few test crystals an s electron was worth about +3.6 mm/s of shift, and a p electron −0.4."]}, "run_times": {"this_property": ["r²SCAN single point with electric field gradients, 2 runs (12 atoms): 11 s (243 k-points) and 18 s (512 k-points) on 16 vCPUs (AMD EPYC).", "r²SCAN single point (12 atoms, 243 k-points): 17 s on 16 vCPUs (AMD EPYC).", "Together these used 12 vCPU-minutes."]}}